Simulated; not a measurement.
{"property": "binding energies and charge levels of a defect pair", "host": "θ-Al₂O₃", "formula": "Al2O3", "space_group": "C2/m", "defect": "Ga on a site of Al next to N on a site of O", "symbol": "Ga_Al–N_O", "method": "The defects' values and the gaps are calculated by DFT, and not measured. The main ones are the hybrid HSE06's, with PBE0's and r²SCAN's beside them where those were obtained. The program is the DFT code, a plane-wave PAW code, at 420 eV, with one mean-value k-point in each supercell. In every functional the cell is held at r²SCAN's lattice, and the host's sites and the distances between them are r²SCAN's. At each charge r²SCAN relaxed many starts in the small cell (sites, bonds made or broken, spins and random moves), and the best of those in the main cell. HSE06 then relaxed the best few at the charges that might be stable, with further starts where a carrier might settle on one atom. PBE0, whose gap is wider, relaxed HSE06's lowest states again. Charged cells have Kumagai and Oba's correction (Phys. Rev. B 89, 195205), by our own code, with the static permittivity. Band edges are the perfect crystal's in the same functional, a hybrid's from a coarse mesh plus r²SCAN's change to a fine one, and they aren't shifted to the measured gap. As a check of the size, r²SCAN's lowest structures were relaxed again in the large cell. There is no spin–orbit coupling, dispersion term or vibrational energy. Each run's spin is collinear and fixed. Open shells with no net spin were tried only on dangling bonds in a covalent crystal, or where some moments had turned over by themselves. Holes on separate anions were mostly tried only with parallel spins, so their net spin is undecided.", "known_error": "Against 60 measured levels of pairs, most of them in Si and none a deep one in an oxide, this method's HSE06 missed by 0.09 eV on average and by at most 0.42, so close levels or spins may be in the wrong order, and 14 of the 60 came out metastable or at or beyond a band's edge. Against 18 measured binding energies HSE06 missed by 0.21 eV on average and by at most 0.74, nearly always binding too strongly. Other functionals' values weren't checked against measurements. Levels in wide-gap oxides and nitrides are probably less sure, since they move with the share of exact exchange. The large cell moved about 95% of r²SCAN's levels and bindings by 0.09 eV or less, though it tends to move a layered host's further. Searching 61 defects again, with three times the random moves, found a lower state in HSE06 for 5 of them, by 0.2 to 0.5 eV, and at 7 of 183 stable charges.", "definitions": "The two parts are nearest neighbours of their kinds of site, and an interstitial lies beside its partner or on an atom beside it. A binding energy is the separate parts' energy less the pair's, so it's positive where they attract. At a fixed charge the parts share it in the cheapest way that their counted states allow, which may leave a hole (h⁺) or an electron (e⁻) to the crystal. At a given Fermi level each has its own stable charge, and electrons come and go at that level. A neutral defect is the lowest of its neutral state and its charged ones with their carriers given to the crystal, at the band's edge or self-trapped. Each charge has the lowest sites, shape and spin that were found for it, so a level may join states on unlike sites. Levels are thermodynamic. Stable charges, structures and unlabelled values are HSE06's. A level at or just beyond an edge is of a localised state, and may lie inside the real gap, above all where HSE06's is too narrow. Another functional's values are for the same charges, from its own valence band, and may lie outside its own gap. They're left out where no such state was obtained in it, or its lowest isn't counted. A state isn't counted if a carrier has over 30% of its weight spread on the far half of the atoms, so shallow, hydrogen-like levels are missing, and such a donor or acceptor shows as charged across the gap. Nor is one in which the host breaks down at an extreme charge, by joining its anions with more holes than the parts bring or by further atoms leaving their sites, though most that have a milder charge's shape do count, as do most pairs with v_O at +2. Such states weren't searched in full. A state's energy is its cell's less the perfect cell's, with its electrons exchanged at the valence band's top and no reservoir for its atoms. Its nearest atoms are in Å from its middle. An atom's moment is the spin in its share of the cell, which can be a neighbour's dangling bond's. A small v is a vacancy.", "notes_with_values_in_HSE06_unless_they_name_another_method": ["Some of these results are doubtful; see the notes after them."], "band_gap_eV": {"HSE06": 6.57, "PBE0": 7.32, "r2SCAN": 5.55}, "binding_energies": {"at_fixed_charge": [{"reaction": "Ga_Al(0) + N_O(+3) → Ga_Al–N_O(+3)", "binding_eV": {"HSE06": -0.63, "PBE0": -0.64, "r2SCAN": -0.51, "r2SCAN_in_the_large_cell": -0.51}}, {"reaction": "Ga_Al(0) + N_O(+1) → Ga_Al–N_O(+1)", "binding_eV": {"HSE06": 0.29, "PBE0": 0.29, "r2SCAN": 0.29, "r2SCAN_in_the_large_cell": 0.29}}, {"reaction": "Ga_Al(0) + N_O(0) → Ga_Al–N_O(0)", "binding_eV": {"HSE06": 0.26, "PBE0": 0.26, "r2SCAN": 0.27, "r2SCAN_in_the_large_cell": 0.27}}, {"reaction": "Ga_Al(0) + N_O(-1) → Ga_Al–N_O(-1)", "binding_eV": {"HSE06": 0.31, "PBE0": 0.31, "r2SCAN": 0.32, "r2SCAN_in_the_large_cell": 0.32}}], "by_fermi_level_in_HSE06": [{"fermi_level": "the valence band's top", "reaction": "Ga_Al(0) + N_O(+3) → Ga_Al–N_O(+3)", "doubt": "Undecided, since in HSE06 it would move by +0.6 eV with the rearranged states that aren't counted.", "binding_eV": {"HSE06": -0.63}}, {"fermi_level": "mid-gap", "reaction": "Ga_Al(0) + N_O(-1) → Ga_Al–N_O(-1)", "binding_eV": {"HSE06": 0.31}}, {"fermi_level": "the conduction band's bottom", "reaction": "Ga_Al(0) + N_O(-1) → Ga_Al–N_O(-1)", "binding_eV": {"HSE06": 0.31}}], "between_neutral_defects_in_HSE06": {"binding_eV": {"HSE06": 0.26}, "with_their_carriers_in_the_crystal": []}, "further_apart_in_r2SCAN": {"charge": -1, "about": "Some pairings beyond nearest neighbours, on the nearest pair's kinds of site, each relaxed once at its spin, with no search. A negative energy means that it's bound more strongly.", "pairings": [{"sites_apart_Å": 3.28, "energy_above_the_nearest_pair_eV": {"r2SCAN": 0.31}}, {"sites_apart_Å": 3.42, "energy_above_the_nearest_pair_eV": {"r2SCAN": 0.31}}, {"sites_apart_Å": 4.1, "energy_above_the_nearest_pair_eV": {"r2SCAN": 0.33}}, {"sites_apart_Å": 4.21, "energy_above_the_nearest_pair_eV": {"r2SCAN": 0.32}}, {"sites_apart_Å": 4.23, "energy_above_the_nearest_pair_eV": {"r2SCAN": 0.33}}, {"sites_apart_Å": 4.39, "energy_above_the_nearest_pair_eV": {"r2SCAN": 0.32}}, {"sites_apart_Å": 4.39, "energy_above_the_nearest_pair_eV": {"r2SCAN": 0.33}}]}}, "stable_charges_in_HSE06": [3, 1, 0, -1], "charge_transition_levels": [{"transition": "(+3/+1)", "above_valence_band_eV": {"HSE06": 0.03, "PBE0": 0.41, "r2SCAN": -0.89, "r2SCAN_in_the_large_cell": -0.91}, "below_conduction_band_in_HSE06_eV": 6.54}, {"transition": "(+1/0)", "above_valence_band_eV": {"HSE06": 1.33, "PBE0": 1.71, "r2SCAN": 0.28, "r2SCAN_in_the_large_cell": 0.3}, "below_conduction_band_in_HSE06_eV": 5.24}, {"transition": "(0/-1)", "above_valence_band_eV": {"HSE06": 2.6, "PBE0": 3.0, "r2SCAN": 1.86, "r2SCAN_in_the_large_cell": 1.86}, "below_conduction_band_in_HSE06_eV": 3.97}], "levels_of_metastable_charges_between": [{"transition": "(+3/+2)", "above_valence_band_eV": {"HSE06": 0.42, "r2SCAN": -0.47}, "below_conduction_band_in_HSE06_eV": 6.15}], "parts_alone": {"Ga_Al": {"stable_charges_in_HSE06": [0], "charge_transition_levels": [], "levels_at_or_just_beyond_an_edge_in_HSE06": [{"transition": "(0/-1)", "above_valence_band_eV": {"HSE06": 6.81, "PBE0": 7.21, "r2SCAN": 5.92, "r2SCAN_in_the_large_cell": 5.9}, "below_conduction_band_in_HSE06_eV": -0.24, "below_conduction_band_in_PBE0_eV": 0.11}]}, "N_O": {"stable_charges_in_HSE06": [3, 2, 1, 0, -1], "charge_transition_levels": [{"transition": "(+3/+2)", "above_valence_band_eV": {"HSE06": 0.41, "PBE0": 0.79, "r2SCAN": -0.63, "r2SCAN_in_the_large_cell": -0.67}, "below_conduction_band_in_HSE06_eV": 6.16}, {"transition": "(+2/+1)", "above_valence_band_eV": {"HSE06": 0.57, "PBE0": 0.96, "r2SCAN": -0.34, "r2SCAN_in_the_large_cell": -0.33}, "below_conduction_band_in_HSE06_eV": 6.0}, {"transition": "(+1/0)", "above_valence_band_eV": {"HSE06": 1.3, "PBE0": 1.69, "r2SCAN": 0.27, "r2SCAN_in_the_large_cell": 0.28}, "below_conduction_band_in_HSE06_eV": 5.27}, {"transition": "(0/-1)", "above_valence_band_eV": {"HSE06": 2.65, "PBE0": 3.05, "r2SCAN": 1.9, "r2SCAN_in_the_large_cell": 1.9}, "below_conduction_band_in_HSE06_eV": 3.92}]}}, "states": [{"method": "HSE06", "charge": 5, "stable_for_fermi_levels_eV": null, "net_spin_μB": 0, "structure": "One Ga lies between the sites, with 4 O at 1.75 to 2.00 Å and 1 Al at 2.48 Å. One N lies between the sites, with 2 O at 1.22 to 1.31 Å. A 4-fold site of Al is empty, 1.35 Å from the Ga and 1.77 Å from the N. A 3-fold site of O is empty, 2.14 Å from the Ga and 2.40 Å from the N. The two empty sites are 1.75 Å apart. Those two atoms are 2.86 Å apart. Of the host's other atoms, these have drawn together: O–Al from 3.21 to 1.98 Å. Of the host's other atoms, these have drawn apart: Al–O from 1.87 to 2.47 Å and O–Al from 2.00 to 2.78 Å.", "energy_eV": {"HSE06": -3057.88}, "of_which_Kumagai_Oba_correction_eV": 4.726}, {"method": "HSE06", "charge": 4, "stable_for_fermi_levels_eV": null, "net_spin_μB": 1, "structure": "One Ga lies between the sites, with 6 O at 1.77 to 2.29 Å. One N lies between the sites, with 2 O at 1.35 to 1.37 Å and 2 Al at 2.07 to 2.29 Å. A 4-fold site of Al is empty, 1.19 Å from the Ga and 1.79 Å from the N. A 3-fold site of O is empty, 2.94 Å from the Ga and 1.43 Å from the N. The two empty sites are 1.75 Å apart. Those two atoms are 2.81 Å apart. Of the host's other atoms, these have drawn apart: Al–O from 1.87 to 2.56 Å and O–Al from 1.87 to 2.57 Å. Its largest moments, in μB, are 0.66 on N, 0.16 on O and 0.10 on O.", "energy_eV": {"HSE06": -3058.13}, "of_which_Kumagai_Oba_correction_eV": 3.034}, {"method": "HSE06", "charge": 3, "stable_for_fermi_levels_eV": [0.0, 0.03], "net_spin_μB": 0, "structure": "One Ga lies between the sites, with 5 O at 1.78 to 2.25 Å, 1 N at 1.96 Å and 1 Al at 2.48 Å. One N lies between the sites, with 1 O at 1.21 Å, 1 Ga at 1.96 Å and 1 Al at 2.01 Å. A 4-fold site of Al is empty, 1.26 Å from the Ga and 1.13 Å from the N. A 3-fold site of O is empty, 1.97 Å from the Ga and 1.01 Å from the N. The two empty sites are 1.75 Å apart. Those two atoms are 1.96 Å apart. Of the host's other atoms, these have drawn apart: O–Al from 1.87 to 2.76 Å.", "energy_eV": {"HSE06": -3058.286}, "of_which_Kumagai_Oba_correction_eV": 1.77, "nearest_atoms": ["Ga 0.02 0.80 0.88", "N -0.20 -0.51 -0.57", "O -0.52 0.07 -1.58", "O 0.65 2.18 -0.07", "O -1.78 0.61 1.13", "Al -0.66 -2.46 -0.44", "O 0.08 1.90 2.57", "Al 2.69 -0.88 0.32", "O 2.09 0.52 1.55", "O 0.06 -0.78 2.48", "Al 1.13 0.53 3.08", "O -0.82 -2.44 -2.15", "O 2.60 -2.26 -0.82"], "next_state_found": {"method": "HSE06", "higher_by_eV": {"HSE06": 0.19}, "net_spin_μB": 0, "structure": "One Ga lies on a 6-fold site of Al, with 5 O at 1.83 to 2.05 Å. One N lies between the sites, with 2 O at 1.46 Å and 2 Al at 1.89 to 2.07 Å. A 4-fold site of O is empty, 2.25 Å from the Ga and 1.42 Å from the N. Those two atoms are 3.26 Å apart."}}, {"method": "HSE06", "charge": 2, "stable_for_fermi_levels_eV": null, "net_spin_μB": 1, "structure": "One Ga lies between the sites, with 4 O at 1.78 to 2.32 Å and 1 N at 1.87 Å. One N lies 0.91 Å from a 3-fold site of O, with 1 O at 1.33 Å, 1 Ga at 1.87 Å and 1 Al at 1.90 Å. A 4-fold site of Al is empty, 1.09 Å from the Ga and 1.22 Å from the N. Those two atoms are 1.87 Å apart. Of the host's other atoms, these have drawn apart: O–Al from 1.87 to 2.64 Å. Its largest moments, in μB, are 0.59 on N and 0.33 on O.", "energy_eV": {"HSE06": -3057.866}, "of_which_Kumagai_Oba_correction_eV": 0.797}, {"method": "HSE06", "charge": 1, "stable_for_fermi_levels_eV": [0.03, 1.33], "net_spin_μB": 0, "structure": "One Ga lies on a 4-fold site of Al, with 3 O at 1.81 to 1.86 Å and 1 N at 1.93 Å. One N lies 0.57 Å from a 3-fold site of O, with 1 O at 1.54 Å, 2 Al at 1.91 to 1.99 Å and 1 Ga at 1.93 Å. Those two atoms are 1.93 Å apart.", "energy_eV": {"HSE06": -3058.231}, "of_which_Kumagai_Oba_correction_eV": 0.236, "nearest_atoms": ["Ga -0.45 0.76 -0.40", "N 0.45 -0.76 0.40", "O 0.12 -0.72 1.91", "O -0.83 0.73 -2.17", "O 0.54 2.27 -0.14", "O -1.83 0.75 0.84", "Al -0.47 -2.23 -0.38", "Al 2.43 -0.72 0.21", "O 2.28 -2.21 1.54"], "next_state_found": {"method": "HSE06", "higher_by_eV": {"HSE06": 1.21}, "net_spin_μB": 2, "structure": "One Ga lies on a 4-fold site of Al, with 3 O at 1.80 to 1.83 Å and 1 N at 1.98 Å. One N lies on a 3-fold site of O, with 2 Al at 1.87 to 1.98 Å and 1 Ga at 1.98 Å. Those two atoms are 1.98 Å apart. Its largest moments, in μB, are 1.34 on N and 0.31 on O."}}, {"method": "HSE06", "charge": 0, "stable_for_fermi_levels_eV": [1.33, 2.6], "net_spin_μB": 1, "structure": "One Ga lies on a 4-fold site of Al, with 3 O at 1.82 to 1.86 Å and 1 N at 1.85 Å. One N lies on a 3-fold site of O, with 2 Al at 1.82 to 1.90 Å and 1 Ga at 1.85 Å. Those two atoms are 1.85 Å apart. Its largest moments, in μB, are 0.85 on N.", "energy_eV": {"HSE06": -3056.901}, "of_which_Kumagai_Oba_correction_eV": 0, "nearest_atoms": ["Ga -0.50 0.76 -0.16", "N 0.50 -0.76 0.16", "O -0.93 0.76 -1.93", "Al -0.53 -2.23 -0.17", "O 0.49 2.28 0.13", "O -1.83 0.76 1.14", "Al 2.37 -0.71 0.46", "O -0.07 -0.71 2.70"], "next_state_found": {"method": "HSE06", "higher_by_eV": {"HSE06": 0.16}, "net_spin_μB": 1, "structure": "One Ga lies on a 4-fold site of Al, with 3 O at 1.83 to 1.85 Å and 1 N at 1.85 Å. One N lies on a 3-fold site of O, with 1 Ga at 1.85 Å and 2 Al at 1.91 Å. Those two atoms are 1.85 Å apart. Its largest moments, in μB, are 0.87 on N."}}, {"method": "HSE06", "charge": -1, "stable_for_fermi_levels_eV": [2.6, 6.57], "net_spin_μB": 0, "structure": "One Ga lies on a 4-fold site of Al, with 1 N at 1.81 Å and 3 O at 1.85 to 1.86 Å. One N lies on a 4-fold site of O, with 1 Ga at 1.81 Å and 3 Al at 1.87 to 1.90 Å. Those two atoms are 1.81 Å apart.", "energy_eV": {"HSE06": -3054.3}, "of_which_Kumagai_Oba_correction_eV": 0.158, "nearest_atoms": ["Ga 0.65 0.00 -0.63", "N -0.65 0.00 0.63", "O 0.30 0.00 -2.45", "O 1.70 1.52 -0.41", "O 1.70 -1.52 -0.41", "Al -2.39 0.00 -0.06", "Al -0.76 -1.41 1.91", "Al -0.76 1.41 1.91", "O -1.12 0.00 3.13", "O -2.63 -1.52 1.31", "O -2.63 1.53 1.31"], "next_state_found": {"method": "HSE06", "higher_by_eV": {"HSE06": 0.21}, "net_spin_μB": 0, "structure": "One Ga lies on a 6-fold site of Al, with 1 N at 1.89 Å and 5 O at 1.94 to 2.18 Å. One N lies on a 4-fold site of O, with 3 Al at 1.80 to 1.93 Å and 1 Ga at 1.89 Å. Those two atoms are 1.89 Å apart."}}, {"method": "HSE06", "charge": -2, "stable_for_fermi_levels_eV": null, "net_spin_μB": 1, "structure": "One Ga lies 0.46 Å from a 6-fold site of Al, with 1 N at 1.89 Å and 3 O at 1.93 to 2.03 Å. One N lies on a 4-fold site of O, with 3 Al at 1.81 to 1.95 Å and 1 Ga at 1.89 Å. Those two atoms are 1.89 Å apart. Its largest moments, in μB, are 0.15 on Ga, 0.10 on O and 0.10 on O.", "energy_eV": {"HSE06": -3046.573}, "of_which_Kumagai_Oba_correction_eV": 0.678}, {"method": "HSE06", "charge": -3, "stable_for_fermi_levels_eV": null, "net_spin_μB": 0, "structure": "One Ga lies 0.85 Å from a 6-fold site of Al, with 1 N at 1.90 Å, 3 O at 2.07 to 2.34 Å and 2 Al at 2.49 to 2.51 Å. One N lies on a 4-fold site of O, with 3 Al at 1.81 to 1.96 Å and 1 Ga at 1.90 Å. Those two atoms are 1.90 Å apart.", "energy_eV": {"HSE06": -3040.068}, "of_which_Kumagai_Oba_correction_eV": 1.556}], "search": {"charges_tried": [-3, -2, -1, 0, 1, 2, 3, 4, 5, 6, 7], "r2SCAN_relaxations_in_the_small_cell": 682, "r2SCAN_relaxations_in_the_main_cell": 82, "HSE06_relaxations": 41}, "host_crystal": {"lattice": "relaxed in r²SCAN", "primitive_cell_Å": ["0.0000 2.9092 0.0000", "-1.3529 0.0000 5.4543", "5.9033 -1.4546 -0.0127"], "atoms_Å": ["Al 0.6674 0.0000 1.6106", "Al 3.8830 1.4546 3.8310", "Al 3.7904 0.0000 0.9883", "Al 0.7599 1.4546 4.4533", "O 1.0732 0.0000 3.3170", "O 3.4771 1.4546 2.1246", "O 1.9574 0.0000 0.3608", "O 2.5929 1.4546 5.0808", "O 4.8216 0.0000 4.1177", "O -0.2713 1.4546 1.3239"], "static_permittivity_in_r2SCAN_xx_yy_zz": [8.1, 8.5, 8.4], "supercells": {"small": {"atoms": 100, "nearest_image_Å": 10.2}, "main": {"atoms": 190, "nearest_image_Å": 12.9, "matrix": [[4, -1, 0], [1, -1, -2], [3, 2, 1]], "k_point": [0.188, 0.353, 0.25]}, "large": {"atoms": 380, "nearest_image_Å": 16.2}}}, "notes_on_the_results": {"notes_with_values_in_HSE06_unless_they_name_another_method": ["Ga_Al–N_O(+4) has a state in which atoms of the host have joined or left their sites, which isn't counted, whether the host or a guest holds the further holes. It would lie under the less positive charges for a Fermi level below 0.40 eV.", "Ga_Al–N_O(+5) has a state in which atoms of the host have joined or left their sites, which isn't counted, whether the host or a guest holds the further holes. It would lie under the less positive charges for a Fermi level below 0.31 eV.", "N_O(+4) has a state in which atoms of the host have joined or left their sites, which isn't counted, whether the host or a guest holds the further holes. It would lie under the less positive charges for a Fermi level below 0.47 eV.", "N_O(+5) has a state in which atoms of the host have joined or left their sites, which isn't counted, whether the host or a guest holds the further holes. It would lie under the less positive charges for a Fermi level below 0.30 eV."]}, "run_times": ["search of many r²SCAN relaxations, four at a time, in the small cell, 13 runs (100 atoms): 762 to 2,065 s each on 16 vCPUs (AMD EPYC).", "r²SCAN relaxation, in the main cell, 90 runs: 33 to 287 s each on 8 vCPUs (AMD EPYC, Intel Xeon).", "HSE06 band edges, in the primitive cell (10 atoms): 11 s on 32 vCPUs (AMD EPYC).", "r²SCAN band edges, in the primitive cell, 2 runs (10 atoms): 6 to 38 s each on 32 vCPUs (AMD EPYC).", "HSE06 relaxation, in the main cell, 42 runs: 5 to 18 s each on one H100.", "r²SCAN relaxation, in the large cell, 6 runs: 4 to 15 s each on one H100.", "PBE0 relaxation, in the main cell, 6 runs: 5 to 8 s each on one H100.", "PBE0 band edges, in the primitive cell (10 atoms): 12 s on 32 vCPUs (AMD EPYC)."]}